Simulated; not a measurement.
{"formula": "CaAu2Ge2", "space_group": "I4/mmm", "property": "plasma frequency and Fermi velocity", "method": {"name": "r²SCAN", "program": "The DFT code and BoltzTraP2 26.3.1", "known_error": "In our tests on 28 metals, its plasma frequencies missed the measured ones by 13% in the median and were mostly too high, most of all in the magnets Fe and FeSn, at 1.7 and 2.6 times the measured."}, "notes": ["BoltzTraP2 interpolated the bands from 1183 irreducible k-points. The sums over the Fermi surface are at 300 K, without spin–orbit coupling. The plasma frequency is Drude's, unscreened. All electrons are taken to have one mean free path λ, which isn't calculated. Correlations that make electrons heavier are left out.", "The remaining notes are on the crystal's structure and ground state.", "A crystal with this formula and space group has been made, but this one began from another, predicted structure, and needn't have the same arrangement of atoms."], "structure": {"cell": {"a": 4.117, "c": 12.282}, "sites": [["Ca", "2a", 0, 0, 0], ["Au", "4e", 0, 0, 0.3904], ["Ge", "4d", 0, 0.5, 0.25]], "relaxed_in": "r²SCAN", "starting_structure": "a calculated one from the Alexandria database"}, "values": {"plasma_frequency_eV": 6.33, "rms_fermi_velocity_1e5_m_per_s": 8.33, "resistivity_times_mean_free_path_1e-16_ohm_m2": 10.7, "lowest_plasma_frequency_eV": 4.78, "highest_plasma_frequency_eV": 6.98, "resistivity_times_mean_free_path_along_best_axis_1e-16_ohm_m2": 9.15, "resistivity_times_mean_free_path_along_worst_axis_1e-16_ohm_m2": 16.2}, "ground_state": {"method": "r²SCAN", "program": "dft", "energy_above_hull_meV_per_atom": 132, "magnetic_order": "none"}, "notes_on_the_results": {"notes": ["The plasma frequency is 6.98 eV in the ab plane and 4.78 along c, with a root mean square of 6.33. On their own k-mesh, these sums have 0.46 states per eV and atom at the Fermi level.", "The resistivity times λ is 9.15 × 10⁻¹⁶ Ω m² in the ab plane and 16.2 along c, with a harmonic mean of 10.7.", "The remaining notes are on the crystal's structure and ground state.", "Another structure of this formula, a measured one (COD 7209401) in space group I4/mmm too but with its atoms arranged differently, lies 92 meV per atom below the crystal."]}, "run_times": {"this_property": ["r²SCAN single point with band energies, 5 runs (5 atoms, 400 k-points): from 10 s (bands at 87 k-points) to 22 s (bands at 320 k-points) on 4 vCPUs (Intel Xeon), summing to 85 s.", "r²SCAN single point with band energies, 2 runs (5 atoms, 400 k-points): 8 s (bands at 525 k-points) and 31 s (bands at 1,183 k-points) on 16 vCPUs (Intel Xeon).", "BoltzTraP2, band interpolation and Boltzmann transport, 4 runs (5 atoms, 3 bands): from 8 s (180 irreducible k-points) to 17 s (1,183 irreducible k-points) on 4 vCPUs (AMD EPYC), summing to 43 s.", "Together these used 19 vCPU-minutes."]}}